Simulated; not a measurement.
{"formula": "DyMg2", "space_group": "P6_3/mmc", "property": "plasma frequency and Fermi velocity", "method": {"name": "r²SCAN", "program": "Our DFT code and BoltzTraP2 26.3.1", "known_error": "In our tests on 28 metals, its plasma frequencies missed the measured ones by 13% in the median and were mostly too high, most of all in the magnets Fe and FeSn, at 1.7 and 2.6 times the measured."}, "notes": ["BoltzTraP2 interpolated the bands from 2464 irreducible k-points. The sums over the Fermi surface are at 300 K, without spin–orbit coupling. The plasma frequency is Drude's, unscreened. All electrons are taken to have one mean free path λ, which isn't calculated. Correlations that make electrons heavier are left out.", "The remaining notes are on the crystal's structure and ground state.", "Dy is calculated as trivalent, with its 4f electrons held in the core, so their moment and levels are left out. Its PAW file is pslibrary's, regenerated with an added f projector that was set by agreement with VASP."], "structure": {"cell": {"a": 6.037, "c": 9.792}, "sites": [["Dy", "4f", "1/3", "2/3", 0.0649], ["Mg", "2a", 0, 0, 0], ["Mg", "6h", 0.8291, 0.6582, 0.25]], "relaxed_in": "r²SCAN", "starting_structure": "a measured one from the Crystallography Open Database"}, "values": {"plasma_frequency_eV": 3.25, "rms_fermi_velocity_1e5_m_per_s": 3.39, "resistivity_times_mean_free_path_1e-16_ohm_m2": 16.6, "lowest_plasma_frequency_eV": 3.04, "highest_plasma_frequency_eV": 3.35, "resistivity_times_mean_free_path_along_best_axis_1e-16_ohm_m2": 15.8, "resistivity_times_mean_free_path_along_worst_axis_1e-16_ohm_m2": 18.4}, "ground_state": {"method": "r²SCAN", "program": "our DFT code", "energy_above_hull_meV_per_atom": 0, "magnetic_order_without_4f_moments": "none"}, "notes_on_the_results": {"notes": ["The plasma frequency is 3.35 eV in the ab plane and 3.04 along c, with a root mean square of 3.25. On their own k-mesh, these sums have 0.90 states per eV and atom at the Fermi level.", "The resistivity times λ is 15.8 × 10⁻¹⁶ Ω m² in the ab plane and 18.4 along c, with a harmonic mean of 16.6."]}, "run_times": {"this_property": ["Our DFT code, r²SCAN single point with band energies (12 atoms, 196 k-points, bands at 30 k-points): 24 s on 4 vCPUs (AMD EPYC).", "Our DFT code, r²SCAN single point with band energies, 11 runs (12 atoms, 196 k-points): from 11 s (bands at 64 k-points) to 36 s (bands at 416 k-points) on 16 vCPUs, summing to 4.0 min.", "BoltzTraP2, band interpolation and Boltzmann transport, 6 runs (12 atoms, 11 bands): from 4 s (30 irreducible k-points) to 70 s (2,464 irreducible k-points) on 4 vCPUs (AMD EPYC), summing to 1.7 min.", "Together these used 72 vCPU-minutes."]}}